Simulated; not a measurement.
{"formula": "SbSBr", "space_group": "Pnma", "property": "an insulator's quasiparticle gap, as photoemission measures it", "method": {"name": "a repeat of G₀W₀, starting from the crystal as relaxed in r²SCAN+rVV10", "program": "VASP 6.6.1", "settings": {"start": "r²SCAN"}, "as_run": ["G₀W₀ was repeated only on a coarser k-mesh and with the smaller bases, with no estimate of the repeat's own error. The corrections for finer meshes and for the largest basis are our DFT code's in both results, and are unchecked."], "by_quantity": ["band gap, least direct gap: G₀W₀ from r²SCAN"], "the_first_calculation_in_general": "One step of many-body perturbation theory corrects a starting functional's band edges for screened exchange and correlation. Excitons, phonons and spin–orbit coupling, which usually lower absorption edges, are left out. Started from r²SCAN it averaged 0.1 eV above 24 simple solids' measured gaps, and started from HSE06 0.3, scattering by 0.2. From r²SCAN, shallow filled d levels left gaps too narrow, by 1.4 eV in CuCl and 0.5 in ZnO, probably partly because our basis is incomplete. Our DFT code calculates the quasiparticle levels. Our own scripts extrapolate them in plane waves and k-points, interpolate the corrections onto the crystal's denser bands, and for heavy atoms may estimate spin–orbit coupling from its effect in r²SCAN."}, "caution": "Some of these results are doubtful; see the notes after them.", "structure": {"cell": {"a": 8.332, "b": 3.948, "c": 9.774}, "sites": [["Sb", "4c", 0.1199, 0.25, 0.1331], ["S", "4c", 0.339, 0.25, 0.4531], ["Br", "4c", 0.0129, 0.25, 0.6762]], "relaxed_in": "r²SCAN+rVV10", "starting_structure": "a measured one from the Crystallography Open Database"}, "values": {"band_gap_by_G₀W₀_from_r²SCAN_in_eV": 2.67, "least_direct_gap_by_G₀W₀_from_r²SCAN_in_eV": 2.85, "excess_of_the_least_direct_gap_over_the_band_gap_by_G₀W₀_from_r²SCAN_in_eV": 0.18}, "notes_on_the_results": {"notes": ["VASP repeated G₀W₀ from r²SCAN on the ground state's structure, with its own PAW files, on 2 k-points. A band edge lies off that mesh, so the two codes are taken to differ there as they do on it. VASP also repeated the runs that extrapolate the basis, up to a cutoff of 165 eV in the screening, on a coarse mesh. The corrections for finer meshes and higher cutoffs are our DFT code's.", "Band gap by G₀W₀: 2.67 eV with VASP's runs in place of those of our DFT code, against 2.65 from our DFT code alone. The least direct gap is 2.85 eV, against 2.82.", "G₀W₀ was repeated only on a coarser k-mesh and with the smaller bases, with no estimate of the repeat's own error. The corrections for finer meshes and for the largest basis are our DFT code's in both results, and are unchecked."]}, "run_times": {"this_calculation": ["VASP, G₀W₀@r²SCAN quasiparticle energies with their ground state, 2 runs (12 atoms, 2 k-points): 7.4 min (832 bands, 100 eV screening cutoff) and 7.6 min (896 bands, 105 eV screening cutoff) on 16 vCPUs (Intel Xeon).", "VASP, G₀W₀@r²SCAN quasiparticle energies with their ground state (12 atoms, 2 k-points, 1,680 bands, 165 eV screening cutoff): 14 min on 60 vCPUs (Intel Xeon).", "Together these used 18 vCPU-hours."]}}